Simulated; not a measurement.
{"material": "Pd₂Si on AlSb(001)", "family": "semiconductors under one contact", "design": {"semiconductor": "AlSb", "face": "(001)", "contact": "Pd2Si"}, "name": "Pd₂Si on AlSb(001)", "semiconductor": "AlSb", "semiconductor_face": "(001)", "contact": "Pd2Si", "contact_structure": "Fe₂P type", "contact_space_group": "P-62m", "spin": "none, so any magnetic order is left out", "terminating_element": null, "segregated_element": null, "method": "Periodic cells of alternating semiconductor and contact, each with two interfaces and its own orientation of the contact, which takes the strain. The learned potential PET-MAD chose each cell's endings and arrangement. Our DFT code then relaxed all but the semiconductor's middle in r²SCAN (PAW, 480 eV). A barrier joins r²SCAN's Fermi level to the bulk's HSE06 band edges through the electrostatic potential in that middle, with spin–orbit coupling in the valence edge. It and the interface energy are means of the cell's two interfaces. The interface energy is against the bulk semiconductor and the strained contact, whose strain energy is the learned potential's, at the chemical potentials given, which are in the middle of any range that is left free, and against the pure element for any added atoms. That with no reservoir has each cell at the potentials that favour it least, of those that the two crystals allow. A relaxation has settled once its forces are under 0.12 eV/Å and the next step promises under 0.03 eV, or once they are under 0.35 eV/Å and two steps have gained under 0.03 eV.", "check_against_measurements": {"summary": "The calculated electron barriers were compared with 84 published values, for cleanly laid metals and a few silicides on 16 semiconductors, and their difference between two semiconductors under one contact was 0.42 eV off (root mean square), or 0.38 eV without two partly finished cases. Diamond, SiC, GaN and ZnO were then set aside, as their barriers had been 0.6 to 1.2 eV off in separate checks of changing the contact, and on the other eleven it was 0.30 eV off, against 0.58 eV for predicting none, with barriers that were 0.16 eV too low on average, and nearly 0.4 eV on ZnS, ZnTe and CdTe. The difference between two contacts on one III–V crystal was worse than predicting none, and so was that between two nitrides or other such compounds on Si or Ge. On Ge, counting a later comparison, six of the seven contacts that were calculated under 0.35 eV measure 0.49 to 0.60. The ordered alloys, InAs, GaSb, AlSb, AlP, BP, BAs, BeTe, CdSe, the polar faces of CdS, compound contacts on any of these but Si and Ge, hole barriers, interface energies and the effect of changing the face are unchecked.", "properties": {"electron barrier": {"bar": "missed, with an error in a change of 0.42 eV, against a bar of 0.40 and 1.50 for predicting no change, once two partly finished cases are counted", "least_change_taken_as_resolved": "0.45 eV"}}, "failed": {"a barrier's change between two contacts on one III–V crystal": "an error in a change of 0.22 eV, against a bar of 0.40 and 0.17 for predicting no change", "a barrier's change between two nitrides or other such compounds on Si or Ge": "an error in a change of 0.36 eV, against a bar of 0.40 and 0.26 for predicting no change"}}, "notes": ["every interface is clean and at 0 K; the search lets the outer 3 to 4 Å of each crystal mix, which for a reactive metal can take up most or all of the contact, as that may be only 11 Å thick", "the search is short and can miss the lowest arrangement, and the barriers have no image lowering or band bending", "the k-mesh is shifted to leave out the zone's centre, so states at a band's very edge aren't sampled; a negative barrier means that the Fermi level lies in the band, and its size is rough", "VASP supplied the band edges' small steps from the k-mesh to the true extrema, and the spin–orbit shift"], "caution": "Some of these results are doubtful; see the notes after them.", "electron_barrier_eV": 0.91, "hole_barrier_eV": 0.66, "hse06_band_gap_eV": 1.57, "interface_energy_J_per_m2": 0.44, "interface_energy_with_no_reservoir_J_per_m2": 1.06, "values_are": "means over the cells", "cells_without_a_result": 0, "barrier_standard_error_eV": 0.08, "barrier_standard_error_is": "from the 0.14 eV by which such a contact's cells usually scatter", "chemical_potentials_against_the_elements_eV": {"Al": -0.27, "Sb": -0.27, "Pd": -0.52, "Si": -1.04}, "cells": [{"contact_face": "(10-10)", "contact_strains_percent": [3.5, -2.2], "area_angstrom2": 114.6, "formula": "Al54Pd82Sb48Si34", "electron_barrier_eV": 0.86, "hole_barrier_eV": 0.71, "interface_energy_J_per_m2": 0.46, "k_mesh": [4, 2, 1], "largest_force_eV_per_angstrom": 0.068, "relaxation_settled": true, "thickest_mixed_layer_angstrom": 1.7, "contact_atoms": 116, "contact_atoms_over_3.6_angstrom_from_the_semiconductors": 73, "structure_from_the_learned_potential": {"lattice_angstrom": [[4.37, 8.74, 0.0], [-8.74, 8.74, 0.0], [-3.188, 1.205, 39.703]], "species": ["Pd", "Pd", "Pd", "Pd", "Pd", "Pd", "Pd", "Pd", "Pd", "Pd", "Si", "Si", "Si", "Pd", "Pd", "Pd", "Si", "Al", "Pd", "Pd", "Pd", "Pd", "Pd", "Pd", "Pd", "Al", "Al", "Al", "Al", "Al", "Sb", "Sb", "Sb", "Sb", "Sb", "Sb", "Al", "Al", "Al", "Al", "Al", "Al", "Sb", "Sb", "Sb", "Sb", "Sb", "Sb", "Al", "Al", "Al", "Al", "Al", "Al", "Sb", "Sb", "Sb", "Sb", "Sb", "Sb", "Al", "Al", "Al", "Al", "Al", "Al", "Sb", "Sb", "Sb", "Sb", "Sb", "Sb", "Al", "Al", "Al", "Al", "Al", "Al", "Sb", "Sb", "Sb", "Sb", "Sb", "Sb", "Al", "Al", "Al", "Al", "Al", "Al", "Sb", "Sb", "Sb", "Sb", "Sb", "Sb", "Al", "Al", "Al", "Al", "Al", "Al", "Sb", "Sb", "Sb", "Sb", "Sb", "Sb", "Al", "Al", "Al", "Al", "Al", "Al", "Sb", "Sb", "Pd", "Sb", "Sb", "Sb", "Sb", "Pd", "Al", "Al", "Al", "Al", "Al", "Al", "Pd", "Pd", "Pd", "Pd", "Pd", "Pd", "Pd", "Pd", "Pd", "Si", "Pd", "Si", "Si", "Si", "Si", "Pd", "Pd", "Pd", "Pd", "Pd", "Pd", "Pd", "Pd", "Pd", "Pd", "Si", "Si", "Si", "Si", "Si", "Pd", "Pd", "Pd", "Pd", "Pd", "Pd", "Pd", "Pd", "Pd", "Pd", "Si", "Si", "Si", "Si", "Si", "Pd", "Pd", "Pd", "Pd", "Pd", "Pd", "Pd", "Pd", "Pd", "Pd", "Si", "Si", "Si", "Si", "Si", "Pd", "Pd", "Pd", "Pd", "Pd", "Pd", "Pd", "Pd", "Pd", "Pd", "Si", "Si", "Si", "Si", "Si", "Pd", "Pd", "Pd", "Pd", "Pd", "Pd", "Pd", "Pd", "Pd", "Pd", "Si", "Si", "Si", "Si", "Si"], "cartesian_positions_angstrom": [[-7.256, 9.861, -14.935], [0.65, 4.721, -14.917], [-6.356, 6.363, -14.85], [-0.177, 8.275, -14.823], [-1.066, 11.725, -14.806], [-0.721, 2.447, -13.946], [-1.414, 6.053, -13.761], [-4.155, 16.3, -13.738], [-2.368, 9.51, -13.572], [-3.205, 12.927, -13.492], [-7.073, 11.804, -13.501], [0.221, 10.211, -13.368], [0.933, 6.613, -13.318], [-4.017, 6.983, -13.313], [-4.96, 10.688, -13.293], [-5.829, 13.976, -13.196], [-0.849, 13.68, -13.218], [-6.054, 8.409, -13.251], [-3.053, 3.793, -13.184], [2.214, 8.834, -13.114], [-7.836, 9.95, -12.08], [0.305, 4.355, -12.026], [-1.049, 11.594, -11.932], [-0.279, 8.162, -11.943], [-2.359, 15.215, -11.803], [-1.547, 2.251, -11.63], [-2.356, 6.556, -11.549], [-4.944, 15.61, -11.505], [-3.315, 10.888, -11.457], [-5.944, 11.04, -10.995], [2.218, 8.751, -10.169], [-2.211, 13.211, -10.06], [2.299, 4.748, -10.082], [-2.23, 4.353, -10.053], [-6.685, 8.501, -10.011], [-2.239, 8.81, -10.035], [0.031, 4.458, -8.576], [0.003, 8.728, -8.562], [-4.444, 8.68, -8.496], [-0.052, 13.061, -8.491], [-4.335, 13.085, -8.459], [4.317, 8.739, -8.419], [0.019, 2.252, -6.994], [-0.001, 6.583, -6.968], [0.009, 10.888, -6.968], [-4.369, 6.51, -6.952], [-4.382, 10.881, -6.968], [-4.379, 15.278, -6.915], [-6.555, 6.555, -5.408], [-6.555, 10.925, -5.408], [2.185, 6.555, -5.408], [-2.185, 2.185, -5.408], [-2.185, 6.555, -5.408], [-2.185, 10.925, -5.408], [-6.555, 8.74, -3.863], [2.185, 4.37, -3.863], [2.185, 8.74, -3.863], [-2.185, 4.37, -3.863], [-2.185, 8.74, -3.863], [-2.185, 13.11, -3.863], [-4.37, 4.37, -2.318], [-4.37, 8.74, -2.318], [-4.37, 13.11, -2.318], [0.0, 0.0, -2.318], [0.0, 4.37, -2.318], [0.0, 8.74, -2.318], [-4.37, 6.555, -0.772], [-4.37, 10.925, -0.772], [-4.37, 15.295, -0.772], [0.0, 2.185, -0.772], [0.0, 6.555, -0.772], [0.0, 10.925, -0.772], [-2.185, 2.185, 0.772], [-2.185, 6.555, 0.772], [-2.185, 10.925, 0.772], [-6.555, 6.555, 0.772], [-6.555, 10.925, 0.772], [2.185, 6.555, 0.772], [-2.185, 4.37, 2.318], [-2.185, 8.74, 2.318], [-2.185, 13.11, 2.318], [-6.555, 8.74, 2.318], [2.185, 4.37, 2.318], [2.185, 8.74, 2.318], [0.0, 0.0, 3.863], [0.0, 4.37, 3.863], [0.0, 8.74, 3.863], [-4.37, 4.37, 3.863], [-4.37, 8.74, 3.863], [-4.37, 13.11, 3.863], [0.0, 2.185, 5.408], [0.0, 6.555, 5.408], [0.0, 10.925, 5.408], [-4.37, 6.555, 5.408], [-4.37, 10.925, 5.408], [-4.37, 15.295, 5.408], [-6.562, 6.542, 6.946], [-6.551, 10.961, 6.931], [2.173, 6.614, 6.972], [-2.195, 2.146, 6.962], [-2.168, 6.506, 6.918], [-2.188, 10.954, 6.926], [-2.118, 8.725, 8.4], [-6.577, 8.766, 8.452], [-2.113, 4.342, 8.485], [-2.246, 13.1, 8.528], [2.168, 4.398, 8.515], [2.125, 8.751, 8.607], [-4.317, 8.707, 9.839], [-4.342, 4.401, 9.914], [0.014, 0.093, 10.03], [-4.437, 13.22, 10.13], [0.031, 4.252, 10.139], [-0.114, 8.688, 10.156], [-4.148, 10.824, 11.449], [-4.245, 6.589, 11.476], [-6.436, 12.329, 11.566], [-4.222, 15.453, 11.571], [0.435, 11.065, 11.669], [-0.019, 2.12, 11.779], [-0.257, 6.418, 11.764], [-1.19, 9.007, 12.526], [-2.027, 11.462, 13.071], [2.069, 5.62, 13.042], [-6.392, 6.706, 13.172], [-6.376, 10.448, 13.344], [1.068, 8.576, 13.345], [-4.301, 4.56, 13.332], [-2.383, 6.142, 13.427], [-1.882, 2.118, 13.702], [-4.534, 12.602, 13.802], [3.396, 7.702, 13.806], [-3.726, 9.539, 13.826], [-1.954, 13.417, 14.796], [-7.137, 8.369, 14.898], [-0.066, 6.621, 14.905], [0.694, 3.145, 14.945], [-1.376, 4.423, 14.98], [-1.043, 10.152, 15.116], [-2.148, 7.996, 14.997], [-3.979, 14.8, 15.101], [-0.425, 0.918, 15.22], [-3.22, 11.297, 15.43], [-4.663, 7.063, 15.166], [2.378, 5.426, 15.474], [0.652, 12.478, 15.536], [-5.609, 10.626, 15.7], [1.515, 8.938, 15.674], [-2.475, 6.043, 16.503], [-1.596, 2.492, 16.628], [3.696, 7.61, 16.681], [-4.278, 12.952, 16.734], [-3.407, 9.242, 16.674], [1.288, 6.947, 17.031], [0.43, 10.546, 17.079], [-4.79, 5.315, 16.983], [-5.715, 8.556, 16.95], [-6.675, 12.286, 17.019], [-7.924, 9.975, 17.341], [-0.081, 4.802, 17.26], [-0.869, 8.248, 17.295], [-1.777, 11.789, 17.336], [-2.565, 15.177, 17.167], [2.149, 9.094, 18.567], [-3.141, 3.904, 18.517], [-4.028, 7.296, 18.545], [-4.852, 10.841, 18.577], [-5.791, 14.364, 18.593], [-4.363, 16.535, 18.926], [-0.884, 2.617, 18.875], [-1.766, 6.127, 18.815], [-2.615, 9.532, 18.897], [-3.496, 13.099, 18.952], [-6.48, 8.477, 19.238], [1.359, 3.3, 19.267], [0.473, 6.762, 19.296], [-0.382, 10.257, 19.286], [-1.256, 13.787, 19.266], [2.9, 7.433, 20.784], [2.026, 10.93, 20.717], [-3.207, 5.715, 20.707], [-4.085, 9.196, 20.748], [-4.974, 12.695, 20.767], [-6.124, 10.489, 20.716], [1.709, 5.239, 20.784], [0.86, 8.729, 20.748], [-0.006, 12.25, 20.721], [-5.261, 7.011, 20.764], [0.208, 1.045, 20.667], [-0.688, 4.529, 20.778], [-1.552, 8.048, 20.783], [-2.43, 11.55, 20.74], [-3.304, 15.053, 20.77], [-6.509, 8.558, 22.231], [1.372, 3.219, 22.23], [0.478, 6.755, 22.251], [-0.381, 10.27, 22.206], [-1.246, 13.756, 22.181], [-4.394, 16.64, 22.643], [-0.868, 2.501, 22.568], [-1.769, 6.085, 22.563], [-2.629, 9.604, 22.617], [-3.515, 13.119, 22.628], [-4.86, 10.871, 22.95], [-5.812, 14.288, 22.964], [2.067, 9.049, 22.935], [-3.104, 3.871, 22.871], [-4.02, 7.39, 22.93], [-7.908, 9.99, 24.22], [-0.105, 4.687, 24.134], [-0.955, 8.227, 24.214], [-1.842, 11.739, 24.136], [-2.738, 15.191, 24.087], [-5.725, 8.842, 24.495], [-6.569, 12.253, 24.508], [1.24, 6.814, 24.545], [0.349, 10.36, 24.468], [-4.905, 5.35, 24.419]]}, "structure_relaxed_in_r2scan": {"lattice_angstrom": [[4.37, 8.74, 0.0], [-8.74, 8.74, 0.0], [-3.192, 1.22, 39.693]], "species": ["Pd", "Pd", "Pd", "Pd", "Pd", "Pd", "Pd", "Pd", "Pd", "Pd", "Si", "Si", "Si", "Pd", "Pd", "Pd", "Si", "Al", "Pd", "Pd", "Pd", "Pd", "Pd", "Pd", "Pd", "Al", "Al", "Al", "Al", "Al", "Sb", "Sb", "Sb", "Sb", "Sb", "Sb", "Al", "Al", "Al", "Al", "Al", "Al", "Sb", "Sb", "Sb", "Sb", "Sb", "Sb", "Al", "Al", "Al", "Al", "Al", "Al", "Sb", "Sb", "Sb", "Sb", "Sb", "Sb", "Al", "Al", "Al", "Al", "Al", "Al", "Sb", "Sb", "Sb", "Sb", "Sb", "Sb", "Al", "Al", "Al", "Al", "Al", "Al", "Sb", "Sb", "Sb", "Sb", "Sb", "Sb", "Al", "Al", "Al", "Al", "Al", "Al", "Sb", "Sb", "Sb", "Sb", "Sb", "Sb", "Al", "Al", "Al", "Al", "Al", "Al", "Sb", "Sb", "Sb", "Sb", "Sb", "Sb", "Al", "Al", "Al", "Al", "Al", "Al", "Sb", "Sb", "Pd", "Sb", "Sb", "Sb", "Sb", "Pd", "Al", "Al", "Al", "Al", "Al", "Al", "Pd", "Pd", "Pd", "Pd", "Pd", "Pd", "Pd", "Pd", "Pd", "Si", "Pd", "Si", "Si", "Si", "Si", "Pd", "Pd", "Pd", "Pd", "Pd", "Pd", "Pd", "Pd", "Pd", "Pd", "Si", "Si", "Si", "Si", "Si", "Pd", "Pd", "Pd", "Pd", "Pd", "Pd", "Pd", "Pd", "Pd", "Pd", "Si", "Si", "Si", "Si", "Si", "Pd", "Pd", "Pd", "Pd", "Pd", "Pd", "Pd", "Pd", "Pd", "Pd", "Si", "Si", "Si", "Si", "Si", "Pd", "Pd", "Pd", "Pd", "Pd", "Pd", "Pd", "Pd", "Pd", "Pd", "Si", "Si", "Si", "Si", "Si", "Pd", "Pd", "Pd", "Pd", "Pd", "Pd", "Pd", "Pd", "Pd", "Pd", "Si", "Si", "Si", "Si", "Si"], "cartesian_positions_angstrom": [[-7.229, 9.829, -14.922], [0.655, 4.722, -14.898], [-6.351, 6.356, -14.841], [-0.157, 8.243, -14.826], [-1.051, 11.717, -14.79], [-0.714, 2.45, -13.982], [-1.403, 6.047, -13.709], [-4.156, 16.303, -13.736], [-2.363, 9.499, -13.638], [-3.21, 12.914, -13.552], [-7.037, 11.778, -13.548], [0.217, 10.192, -13.4], [0.941, 6.604, -13.304], [-4.011, 6.972, -13.299], [-4.931, 10.663, -13.271], [-5.808, 13.979, -13.182], [-0.861, 13.675, -13.197], [-6.039, 8.385, -13.241], [-3.049, 3.776, -13.167], [2.225, 8.847, -13.07], [-7.86, 9.944, -12.094], [0.398, 4.304, -12.002], [-1.047, 11.548, -11.915], [-0.281, 8.187, -11.931], [-2.321, 15.211, -11.768], [-1.496, 2.252, -11.63], [-2.398, 6.585, -11.52], [-4.873, 15.592, -11.483], [-3.307, 10.838, -11.465], [-6.002, 11.108, -11.035], [2.209, 8.76, -10.174], [-2.217, 13.157, -10.06], [2.307, 4.816, -10.062], [-2.234, 4.363, -10.071], [-6.677, 8.555, -10.022], [-2.209, 8.795, -9.986], [0.034, 4.456, -8.583], [0.024, 8.746, -8.534], [-4.451, 8.692, -8.5], [-0.063, 13.057, -8.503], [-4.329, 13.082, -8.46], [4.33, 8.738, -8.439], [0.012, 2.246, -6.996], [-0.004, 6.579, -6.963], [0.01, 10.903, -6.948], [-4.374, 6.514, -6.956], [-4.385, 10.884, -6.954], [-4.38, 15.28, -6.918], [-6.555, 6.555, -5.408], [-6.555, 10.925, -5.408], [2.185, 6.555, -5.408], [-2.185, 2.185, -5.408], [-2.185, 6.555, -5.408], [-2.185, 10.925, -5.408], [-6.555, 8.74, -3.863], [2.185, 4.37, -3.863], [2.185, 8.74, -3.863], [-2.185, 4.37, -3.863], [-2.185, 8.74, -3.863], [-2.185, 13.11, -3.863], [-4.37, 4.37, -2.318], [-4.37, 8.74, -2.318], [-4.37, 13.11, -2.318], [0.0, 0.0, -2.318], [0.0, 4.37, -2.318], [0.0, 8.74, -2.318], [-4.37, 6.555, -0.772], [-4.37, 10.925, -0.772], [-4.37, 15.295, -0.772], [0.0, 2.185, -0.772], [0.0, 6.555, -0.772], [0.0, 10.925, -0.772], [-2.185, 2.185, 0.772], [-2.185, 6.555, 0.772], [-2.185, 10.925, 0.772], [-6.555, 6.555, 0.772], [-6.555, 10.925, 0.772], [2.185, 6.555, 0.772], [-2.185, 4.37, 2.318], [-2.185, 8.74, 2.318], [-2.185, 13.11, 2.318], [-6.555, 8.74, 2.318], [2.185, 4.37, 2.318], [2.185, 8.74, 2.318], [0.0, 0.0, 3.863], [0.0, 4.37, 3.863], [0.0, 8.74, 3.863], [-4.37, 4.37, 3.863], [-4.37, 8.74, 3.863], [-4.37, 13.11, 3.863], [0.0, 2.185, 5.408], [0.0, 6.555, 5.408], [0.0, 10.925, 5.408], [-4.37, 6.555, 5.408], [-4.37, 10.925, 5.408], [-4.37, 15.295, 5.408], [-6.563, 6.538, 6.951], [-6.548, 10.966, 6.94], [2.174, 6.598, 6.981], [-2.199, 2.15, 6.964], [-2.171, 6.526, 6.926], [-2.19, 10.956, 6.941], [-2.126, 8.734, 8.43], [-6.569, 8.768, 8.438], [-2.154, 4.349, 8.46], [-2.306, 13.11, 8.53], [2.125, 4.397, 8.513], [2.111, 8.749, 8.606], [-4.334, 8.71, 9.876], [-4.391, 4.393, 9.892], [0.019, 0.112, 10.01], [-4.509, 13.23, 10.171], [-0.023, 4.226, 10.119], [-0.108, 8.673, 10.187], [-4.091, 10.84, 11.464], [-4.27, 6.563, 11.473], [-6.412, 12.268, 11.657], [-4.17, 15.479, 11.543], [0.415, 11.081, 11.651], [0.026, 2.12, 11.775], [-0.241, 6.357, 11.778], [-1.127, 8.951, 12.536], [-2.009, 11.464, 13.092], [2.139, 5.631, 13.014], [-6.4, 6.72, 13.188], [-6.348, 10.364, 13.36], [1.134, 8.585, 13.34], [-4.326, 4.545, 13.347], [-2.39, 6.115, 13.427], [-1.844, 2.135, 13.662], [-4.52, 12.596, 13.826], [3.424, 7.704, 13.782], [-3.676, 9.533, 13.83], [-1.952, 13.446, 14.813], [-7.129, 8.385, 14.914], [-0.074, 6.667, 14.885], [0.705, 3.128, 14.941], [-1.347, 4.42, 15.011], [-1.039, 10.131, 15.097], [-2.166, 7.975, 15.0], [-3.99, 14.796, 15.095], [-0.424, 0.913, 15.201], [-3.191, 11.287, 15.431], [-4.652, 7.095, 15.205], [2.365, 5.429, 15.473], [0.668, 12.488, 15.545], [-5.588, 10.634, 15.705], [1.527, 8.948, 15.67], [-2.46, 6.044, 16.52], [-1.58, 2.486, 16.628], [3.71, 7.612, 16.67], [-4.269, 12.944, 16.721], [-3.389, 9.247, 16.7], [1.293, 6.952, 17.027], [0.427, 10.55, 17.063], [-4.79, 5.313, 16.993], [-5.71, 8.571, 16.973], [-6.67, 12.293, 17.021], [-7.913, 9.973, 17.314], [-0.059, 4.809, 17.234], [-0.841, 8.252, 17.276], [-1.769, 11.771, 17.322], [-2.554, 15.173, 17.163], [2.166, 9.088, 18.547], [-3.109, 3.929, 18.507], [-4.032, 7.284, 18.546], [-4.822, 10.847, 18.583], [-5.776, 14.363, 18.578], [-4.382, 16.546, 18.93], [-0.872, 2.615, 18.886], [-1.77, 6.172, 18.837], [-2.6, 9.558, 18.917], [-3.509, 13.115, 18.956], [-6.495, 8.47, 19.232], [1.362, 3.288, 19.261], [0.481, 6.754, 19.281], [-0.362, 10.269, 19.272], [-1.258, 13.769, 19.264], [2.889, 7.419, 20.779], [2.02, 10.919, 20.71], [-3.216, 5.716, 20.722], [-4.098, 9.181, 20.743], [-4.981, 12.687, 20.766], [-6.122, 10.485, 20.71], [1.705, 5.227, 20.774], [0.862, 8.721, 20.74], [0.006, 12.254, 20.723], [-5.267, 6.999, 20.762], [0.217, 1.04, 20.668], [-0.686, 4.528, 20.774], [-1.541, 8.061, 20.752], [-2.418, 11.559, 20.724], [-3.294, 15.053, 20.771], [-6.5, 8.548, 22.224], [1.361, 3.204, 22.228], [0.466, 6.754, 22.239], [-0.379, 10.273, 22.201], [-1.236, 13.754, 22.199], [-4.395, 16.639, 22.631], [-0.874, 2.485, 22.555], [-1.77, 6.094, 22.564], [-2.629, 9.629, 22.586], [-3.517, 13.149, 22.62], [-4.837, 10.882, 22.949], [-5.822, 14.272, 22.963], [2.072, 9.048, 22.93], [-3.06, 3.871, 22.873], [-4.011, 7.403, 22.948], [-7.907, 9.953, 24.209], [-0.102, 4.698, 24.139], [-0.944, 8.231, 24.229], [-1.856, 11.726, 24.13], [-2.758, 15.19, 24.096], [-5.732, 8.81, 24.485], [-6.586, 12.256, 24.484], [1.239, 6.833, 24.511], [0.357, 10.363, 24.451], [-4.921, 5.393, 24.42]]}}, {"contact_face": "(10-10)", "contact_strains_percent": [6.8, -1.3], "area_angstrom2": 95.5, "formula": "Al40Pd73Sb35Si31", "electron_barrier_eV": 0.97, "hole_barrier_eV": 0.6, "interface_energy_J_per_m2": 0.4, "depth_of_the_deepest_atom_whose_bonding_differs_from_the_bulks_angstrom": 4.6, "k_mesh": [4, 4, 1], "largest_force_eV_per_angstrom": 0.085, "relaxation_settled": true, "thickest_mixed_layer_angstrom": 2.3, "contact_atoms": 104, "contact_atoms_over_3.6_angstrom_from_the_semiconductors": 64, "structure_from_the_learned_potential": {"lattice_angstrom": [[4.37, 8.74, 0.0], [-8.74, 4.37, 0.0], [-3.526, -2.872, 38.136]], "species": ["Si", "Si", "Si", "Si", "Pd", "Pd", "Pd", "Pd", "Pd", "Si", "Pd", "Pd", "Pd", "Si", "Si", "Pd", "Pd", "Pd", "Pd", "Al", "Pd", "Pd", "Pd", "Al", "Pd", "Al", "Al", "Al", "Sb", "Sb", "Sb", "Sb", "Sb", "Al", "Al", "Al", "Al", "Al", "Sb", "Sb", "Sb", "Sb", "Sb", "Al", "Al", "Al", "Al", "Al", "Sb", "Sb", "Sb", "Sb", "Sb", "Al", "Al", "Al", "Al", "Al", "Sb", "Sb", "Sb", "Sb", "Sb", "Al", "Al", "Al", "Al", "Al", "Sb", "Sb", "Sb", "Sb", "Sb", "Al", "Al", "Al", "Al", "Al", "Sb", "Sb", "Sb", "Sb", "Sb", "Al", "Al", "Al", "Al", "Al", "Sb", "Sb", "Sb", "Sb", "Sb", "Pd", "Al", "Al", "Pd", "Al", "Al", "Pd", "Pd", "Pd", "Pd", "Al", "Pd", "Pd", "Pd", "Si", "Si", "Si", "Si", "Pd", "Pd", "Pd", "Pd", "Si", "Si", "Pd", "Si", "Pd", "Pd", "Pd", "Pd", "Si", "Pd", "Pd", "Pd", "Pd", "Pd", "Pd", "Pd", "Si", "Si", "Si", "Si", "Pd", "Pd", "Pd", "Pd", "Pd", "Pd", "Pd", "Pd", "Si", "Si", "Si", "Si", "Pd", "Pd", "Pd", "Pd", "Pd", "Pd", "Pd", "Pd", "Si", "Si", "Si", "Si", "Pd", "Pd", "Pd", "Pd", "Pd", "Pd", "Pd", "Pd", "Si", "Si", "Si", "Si", "Pd", "Pd", "Pd", "Pd", "Pd", "Pd", "Pd", "Pd"], "cartesian_positions_angstrom": [[2.055, 9.92, -15.191], [1.034, 2.347, -15.121], [-1.269, 8.86, -15.146], [-4.646, 7.799, -15.1], [-3.265, 3.667, -14.914], [0.21, 4.81, -14.848], [-2.075, 11.227, -14.857], [-5.394, 10.196, -14.738], [-0.93, 2.54, -13.695], [-1.807, 4.988, -13.578], [0.218, 10.114, -13.568], [-6.449, 7.904, -13.424], [-3.152, 8.945, -13.513], [-5.204, 3.942, -13.385], [-3.947, 11.542, -13.367], [-0.844, 7.235, -13.349], [2.711, 8.529, -13.274], [-4.05, 6.204, -13.29], [-7.403, 5.113, -13.224], [1.441, 6.205, -13.101], [-3.247, 3.746, -12.074], [-1.966, 11.138, -11.915], [-0.214, 4.803, -11.843], [-2.04, 1.719, -11.686], [-5.341, 10.632, -11.679], [-0.204, 8.803, -11.597], [-5.815, 6.402, -11.533], [-2.452, 6.754, -11.461], [-6.511, 8.67, -10.239], [2.278, 8.296, -10.158], [-6.588, 4.31, -10.088], [-2.394, 9.097, -10.038], [-2.215, 4.587, -9.802], [-0.054, 8.699, -8.564], [0.099, 4.352, -8.566], [-8.734, 4.384, -8.495], [-4.479, 4.359, -8.436], [-4.522, 8.787, -8.429], [-4.353, 2.134, -6.977], [-4.38, 6.57, -6.94], [-4.382, 10.967, -6.926], [0.004, 2.201, -6.976], [0.008, 6.532, -6.993], [2.185, 6.555, -5.408], [-2.185, 2.185, -5.408], [-2.185, 6.555, -5.408], [-2.185, 10.925, -5.408], [-6.555, 6.555, -5.408], [2.185, 8.74, -3.863], [-2.185, 4.37, -3.863], [-2.185, 8.74, -3.863], [-6.555, 4.37, -3.863], [2.185, 4.37, -3.863], [-4.37, 8.74, -2.318], [0.0, 0.0, -2.318], [0.0, 4.37, -2.318], [0.0, 8.74, -2.318], [-4.37, 4.37, -2.318], [-4.37, 10.925, -0.772], [0.0, 2.185, -0.772], [0.0, 6.555, -0.772], [-4.37, 2.185, -0.772], [-4.37, 6.555, -0.772], [-2.185, 6.555, 0.772], [-2.185, 10.925, 0.772], [-6.555, 6.555, 0.772], [2.185, 6.555, 0.772], [-2.185, 2.185, 0.772], [-2.185, 8.74, 2.318], [-6.555, 4.37, 2.318], [2.185, 4.37, 2.318], [2.185, 8.74, 2.318], [-2.185, 4.37, 2.318], [0.0, 4.37, 3.863], [0.0, 8.74, 3.863], [-4.37, 4.37, 3.863], [-4.37, 8.74, 3.863], [-4.37, 13.11, 3.863], [0.0, 6.555, 5.408], [-4.37, 2.185, 5.408], [-4.37, 6.555, 5.408], [-4.37, 10.925, 5.408], [0.0, 2.185, 5.408], [-6.55, 6.663, 6.873], [2.166, 6.568, 6.935], [-2.197, 2.161, 6.93], [-2.168, 6.44, 6.931], [-2.203, 10.821, 7.047], [2.042, 8.758, 8.478], [-6.182, 4.536, 8.435], [-2.074, 4.291, 8.524], [-6.486, 8.766, 8.475], [-2.021, 8.419, 8.738], [-2.581, 10.9, 9.601], [-4.217, 12.77, 9.633], [0.162, 4.021, 10.074], [-4.102, 4.716, 10.145], [-4.508, 9.39, 10.181], [-4.521, 2.326, 10.42], [0.104, 8.61, 10.424], [-7.091, 6.24, 10.536], [-1.399, 1.026, 10.936], [-3.282, 7.331, 10.923], [-2.181, 4.778, 11.697], [-4.676, 11.344, 11.71], [0.653, 5.902, 11.838], [-6.02, 3.802, 11.916], [-4.977, 6.084, 12.036], [-1.25, 7.339, 12.131], [1.749, 8.105, 12.149], [-8.191, 4.992, 12.251], [-2.107, 9.636, 12.285], [-5.677, 8.44, 12.273], [-0.179, 3.137, 12.377], [-3.563, 1.73, 12.581], [-4.173, 9.738, 13.764], [1.187, 4.545, 13.832], [-4.071, 4.558, 13.839], [-1.079, 11.203, 13.89], [-3.361, 7.358, 13.816], [-6.628, 6.08, 13.869], [-1.253, 0.768, 14.0], [-1.192, 5.482, 13.954], [-2.059, 3.122, 13.99], [2.45, 6.677, 13.964], [-3.374, 12.099, 14.049], [-0.073, 8.13, 14.109], [-5.669, 8.348, 15.25], [0.018, 2.994, 15.304], [-2.198, 9.573, 15.277], [-3.596, 1.792, 15.388], [-4.676, 6.1, 15.655], [-8.139, 4.984, 15.749], [-1.695, 7.107, 15.71], [1.829, 8.238, 15.748], [0.806, 5.671, 16.049], [-2.396, 4.217, 16.186], [-4.57, 10.736, 16.224], [-5.77, 3.556, 16.063], [-6.747, 6.52, 17.11], [-1.401, 1.31, 17.151], [-3.587, 7.886, 17.161], [-0.258, 8.637, 17.121], [-6.027, 9.229, 17.509], [-0.302, 3.902, 17.524], [-2.492, 10.451, 17.522], [-3.855, 2.751, 17.566], [2.152, 7.343, 17.912], [-1.321, 6.166, 17.88], [-7.88, 4.005, 17.909], [-4.394, 5.188, 17.889], [0.986, 5.125, 19.36], [-2.241, 3.845, 19.257], [-4.453, 10.388, 19.26], [-5.61, 2.954, 19.376], [0.145, 7.583, 19.343], [-3.198, 6.738, 19.313], [3.327, 8.945, 19.306], [-6.415, 5.387, 19.358], [-5.497, 7.726, 19.354], [0.213, 2.376, 19.325], [-1.99, 8.919, 19.344], [1.035, 9.939, 19.335], [2.154, 7.362, 20.758], [-1.283, 6.153, 20.727], [-7.925, 3.982, 20.781], [-4.387, 5.14, 20.748], [-5.85, 9.358, 21.11], [-0.511, 3.827, 21.169], [-2.731, 10.43, 21.075], [-3.607, 2.843, 21.125], [-0.209, 8.698, 21.586], [-3.556, 7.741, 21.486], [-1.37, 1.318, 21.436], [-6.815, 6.456, 21.593], [0.854, 5.479, 22.515], [-2.452, 4.621, 22.739], [-4.75, 11.069, 22.701], [-5.742, 3.363, 22.48]]}, "structure_relaxed_in_r2scan": {"lattice_angstrom": [[4.37, 8.74, 0.0], [-8.74, 4.37, 0.0], [-3.541, -2.902, 38.104]], "species": ["Si", "Si", "Si", "Si", "Pd", "Pd", "Pd", "Pd", "Pd", "Si", "Pd", "Pd", "Pd", "Si", "Si", "Pd", "Pd", "Pd", "Pd", "Al", "Pd", "Pd", "Pd", "Al", "Pd", "Al", "Al", "Al", "Sb", "Sb", "Sb", "Sb", "Sb", "Al", "Al", "Al", "Al", "Al", "Sb", "Sb", "Sb", "Sb", "Sb", "Al", "Al", "Al", "Al", "Al", "Sb", "Sb", "Sb", "Sb", "Sb", "Al", "Al", "Al", "Al", "Al", "Sb", "Sb", "Sb", "Sb", "Sb", "Al", "Al", "Al", "Al", "Al", "Sb", "Sb", "Sb", "Sb", "Sb", "Al", "Al", "Al", "Al", "Al", "Sb", "Sb", "Sb", "Sb", "Sb", "Al", "Al", "Al", "Al", "Al", "Sb", "Sb", "Sb", "Sb", "Sb", "Pd", "Al", "Al", "Pd", "Al", "Al", "Pd", "Pd", "Pd", "Pd", "Al", "Pd", "Pd", "Pd", "Si", "Si", "Si", "Si", "Pd", "Pd", "Pd", "Pd", "Si", "Si", "Pd", "Si", "Pd", "Pd", "Pd", "Pd", "Si", "Pd", "Pd", "Pd", "Pd", "Pd", "Pd", "Pd", "Si", "Si", "Si", "Si", "Pd", "Pd", "Pd", "Pd", "Pd", "Pd", "Pd", "Pd", "Si", "Si", "Si", "Si", "Pd", "Pd", "Pd", "Pd", "Pd", "Pd", "Pd", "Pd", "Si", "Si", "Si", "Si", "Pd", "Pd", "Pd", "Pd", "Pd", "Pd", "Pd", "Pd", "Si", "Si", "Si", "Si", "Pd", "Pd", "Pd", "Pd", "Pd", "Pd", "Pd", "Pd"], "cartesian_positions_angstrom": [[2.072, 9.964, -15.161], [1.034, 2.385, -15.1], [-1.289, 8.909, -15.141], [-4.649, 7.839, -15.08], [-3.23, 3.675, -14.895], [0.237, 4.809, -14.834], [-2.048, 11.262, -14.846], [-5.422, 10.213, -14.699], [-0.912, 2.558, -13.649], [-1.78, 5.02, -13.574], [0.221, 10.142, -13.541], [-6.435, 7.913, -13.417], [-3.169, 8.986, -13.534], [-5.152, 3.933, -13.368], [-3.942, 11.528, -13.365], [-0.852, 7.286, -13.39], [2.736, 8.533, -13.316], [-4.039, 6.226, -13.3], [-7.363, 5.085, -13.296], [1.421, 6.258, -13.106], [-3.192, 3.788, -12.04], [-2.0, 11.167, -11.89], [-0.206, 4.892, -11.81], [-2.097, 1.687, -11.684], [-5.355, 10.652, -11.668], [-0.165, 8.774, -11.602], [-5.827, 6.375, -11.563], [-2.401, 6.719, -11.463], [-6.539, 8.646, -10.276], [2.287, 8.3, -10.114], [-6.56, 4.327, -10.059], [-2.397, 9.088, -10.068], [-2.171, 4.622, -9.75], [-0.066, 8.686, -8.571], [0.143, 4.328, -8.535], [-8.709, 4.387, -8.484], [-4.454, 4.339, -8.43], [-4.542, 8.789, -8.463], [-4.356, 2.118, -6.968], [-4.388, 6.574, -6.946], [-4.384, 10.955, -6.928], [0.007, 2.184, -6.947], [0.01, 6.525, -6.981], [2.185, 6.555, -5.408], [-2.185, 2.185, -5.408], [-2.185, 6.555, -5.408], [-2.185, 10.925, -5.408], [-6.555, 6.555, -5.408], [2.185, 8.74, -3.863], [-2.185, 4.37, -3.863], [-2.185, 8.74, -3.863], [-6.555, 4.37, -3.863], [2.185, 4.37, -3.863], [-4.37, 8.74, -2.318], [0.0, 0.0, -2.318], [0.0, 4.37, -2.318], [0.0, 8.74, -2.318], [-4.37, 4.37, -2.318], [-4.37, 10.925, -0.772], [0.0, 2.185, -0.772], [0.0, 6.555, -0.772], [-4.37, 2.185, -0.772], [-4.37, 6.555, -0.772], [-2.185, 6.555, 0.772], [-2.185, 10.925, 0.772], [-6.555, 6.555, 0.772], [2.185, 6.555, 0.772], [-2.185, 2.185, 0.772], [-2.185, 8.74, 2.318], [-6.555, 4.37, 2.318], [2.185, 4.37, 2.318], [2.185, 8.74, 2.318], [-2.185, 4.37, 2.318], [0.0, 4.37, 3.863], [0.0, 8.74, 3.863], [-4.37, 4.37, 3.863], [-4.37, 8.74, 3.863], [-4.37, 13.11, 3.863], [0.0, 6.555, 5.408], [-4.37, 2.185, 5.408], [-4.37, 6.555, 5.408], [-4.37, 10.925, 5.408], [0.0, 2.185, 5.408], [-6.537, 6.674, 6.884], [2.161, 6.61, 6.95], [-2.194, 2.227, 6.959], [-2.163, 6.488, 6.958], [-2.201, 10.833, 7.023], [2.064, 8.806, 8.47], [-6.142, 4.58, 8.519], [-2.014, 4.353, 8.568], [-6.452, 8.792, 8.446], [-2.021, 8.463, 8.783], [-2.762, 10.962, 9.444], [-4.248, 12.911, 9.688], [0.221, 4.04, 10.09], [-4.063, 4.48, 10.229], [-4.507, 9.329, 10.19], [-4.822, 2.118, 10.345], [0.149, 8.492, 10.462], [-7.068, 6.235, 10.592], [-1.536, 1.002, 11.004], [-3.365, 7.198, 10.854], [-2.201, 4.685, 11.791], [-4.629, 11.314, 11.714], [0.578, 5.84, 11.874], [-6.103, 3.804, 11.917], [-4.979, 6.036, 12.077], [-1.336, 7.288, 12.066], [1.84, 7.912, 12.056], [-8.273, 5.0, 12.282], [-2.142, 9.621, 12.266], [-5.624, 8.419, 12.321], [-0.208, 3.099, 12.387], [-3.573, 2.172, 12.444], [-4.156, 9.759, 13.793], [1.214, 4.464, 13.851], [-4.136, 4.61, 13.89], [-1.119, 11.195, 13.848], [-3.295, 7.371, 13.866], [-6.67, 6.137, 13.863], [-1.349, 0.762, 13.982], [-1.159, 5.498, 14.02], [-2.069, 3.172, 14.061], [2.436, 6.635, 13.972], [-3.414, 12.129, 14.077], [-0.029, 8.276, 13.877], [-5.614, 8.368, 15.254], [-0.033, 2.972, 15.314], [-2.192, 9.581, 15.266], [-3.619, 1.834, 15.322], [-4.738, 6.117, 15.659], [-8.114, 5.018, 15.754], [-1.559, 7.216, 15.668], [1.698, 8.222, 15.694], [0.868, 5.552, 16.069], [-2.396, 4.187, 16.257], [-4.537, 10.726, 16.275], [-5.787, 3.483, 16.064], [-6.78, 6.61, 17.131], [-1.411, 1.182, 17.063], [-3.53, 7.788, 17.104], [-0.273, 8.778, 17.159], [-5.958, 9.225, 17.536], [-0.324, 3.895, 17.539], [-2.495, 10.441, 17.544], [-3.866, 2.735, 17.566], [2.086, 7.331, 17.861], [-1.245, 6.216, 17.82], [-7.837, 4.048, 17.895], [-4.472, 5.176, 17.86], [1.003, 5.089, 19.302], [-2.273, 3.931, 19.257], [-4.473, 10.458, 19.261], [-5.612, 2.918, 19.362], [0.139, 7.621, 19.339], [-3.148, 6.613, 19.298], [3.349, 8.828, 19.29], [-6.444, 5.434, 19.36], [-5.409, 7.718, 19.354], [0.13, 2.323, 19.294], [-2.052, 8.858, 19.335], [1.109, 9.948, 19.33], [2.107, 7.335, 20.773], [-1.218, 6.163, 20.726], [-7.874, 4.0, 20.798], [-4.459, 5.14, 20.749], [-5.877, 9.341, 21.073], [-0.518, 3.786, 21.138], [-2.717, 10.406, 21.05], [-3.58, 2.839, 21.097], [-0.222, 8.706, 21.567], [-3.498, 7.651, 21.531], [-1.346, 1.242, 21.448], [-6.879, 6.526, 21.558], [0.868, 5.363, 22.445], [-2.443, 4.57, 22.654], [-4.702, 10.986, 22.608], [-5.673, 3.228, 22.384]]}}, {"contact_face": "(10-10)", "contact_strains_percent": [5.9, -4.5], "area_angstrom2": 114.6, "formula": "Al54Pd81Sb49Si33", "electron_barrier_eV": 0.91, "hole_barrier_eV": 0.66, "interface_energy_J_per_m2": 0.48, "k_mesh": [4, 2, 1], "largest_force_eV_per_angstrom": 0.081, "relaxation_settled": true, "thickest_mixed_layer_angstrom": 2.4, "contact_atoms": 114, "contact_atoms_over_3.6_angstrom_from_the_semiconductors": 69, "structure_from_the_learned_potential": {"lattice_angstrom": [[4.37, 4.37, 0.0], [-13.11, 13.11, 0.0], [-6.977, 2.901, 40.188]], "species": ["Pd", "Pd", "Pd", "Pd", "Pd", "Pd", "Pd", "Pd", "Pd", "Pd", "Si", "Si", "Si", "Si", "Pd", "Pd", "Pd", "Al", "Pd", "Pd", "Pd", "Pd", "Pd", "Al", "Al", "Al", "Al", "Sb", "Pd", "Al", "Pd", "Sb", "Sb", "Sb", "Sb", "Sb", "Sb", "Al", "Al", "Al", "Al", "Al", "Al", "Sb", "Sb", "Sb", "Sb", "Sb", "Sb", "Al", "Al", "Al", "Al", "Al", "Al", "Sb", "Sb", "Sb", "Sb", "Sb", "Sb", "Al", "Al", "Al", "Al", "Al", "Al", "Sb", "Sb", "Sb", "Sb", "Sb", "Sb", "Al", "Al", "Al", "Al", "Al", "Al", "Sb", "Sb", "Sb", "Sb", "Sb", "Sb", "Al", "Al", "Al", "Al", "Al", "Al", "Sb", "Sb", "Sb", "Sb", "Sb", "Sb", "Al", "Al", "Al", "Al", "Al", "Al", "Sb", "Sb", "Sb", "Sb", "Sb", "Sb", "Al", "Al", "Al", "Al", "Al", "Al", "Sb", "Sb", "Sb", "Sb", "Sb", "Sb", "Pd", "Pd", "Pd", "Al", "Al", "Al", "Pd", "Al", "Al", "Pd", "Pd", "Al", "Pd", "Si", "Pd", "Pd", "Pd", "Pd", "Si", "Si", "Si", "Pd", "Pd", "Pd", "Pd", "Pd", "Pd", "Pd", "Pd", "Pd", "Pd", "Si", "Si", "Si", "Si", "Si", "Pd", "Pd", "Pd", "Pd", "Pd", "Pd", "Pd", "Pd", "Pd", "Pd", "Si", "Si", "Si", "Si", "Si", "Pd", "Pd", "Pd", "Pd", "Pd", "Si", "Si", "Si", "Si", "Si", "Pd", "Pd", "Pd", "Pd", "Pd", "Pd", "Pd", "Pd", "Pd", "Pd", "Pd", "Pd", "Pd", "Pd", "Pd", "Si", "Si", "Si", "Si", "Si", "Pd", "Pd", "Pd", "Pd", "Pd", "Pd", "Pd", "Pd", "Pd", "Pd", "Si", "Si", "Si", "Si", "Si"], "cartesian_positions_angstrom": [[-0.853, 8.531, -15.358], [-6.057, 13.665, -15.336], [-3.357, 11.03, -15.306], [-8.649, 16.371, -15.214], [1.864, 5.858, -15.247], [-0.801, 5.963, -14.448], [-5.923, 11.057, -14.345], [-8.636, 13.758, -14.319], [1.926, 3.32, -14.249], [-3.393, 8.532, -14.033], [-4.268, 12.865, -13.901], [-1.594, 10.263, -13.825], [1.01, 7.617, -13.795], [3.682, 5.047, -13.704], [-3.488, 5.713, -13.753], [-8.673, 10.899, -13.71], [-0.903, 3.234, -13.642], [-6.822, 15.45, -13.65], [-11.332, 13.651, -13.58], [-6.196, 8.372, -13.572], [-6.511, 13.109, -12.531], [-0.914, 8.182, -12.482], [0.946, 5.39, -12.45], [-9.161, 12.792, -12.163], [1.093, 2.537, -12.082], [-4.33, 7.255, -11.973], [-1.603, 5.712, -12.053], [-5.231, 10.655, -11.811], [-2.311, 10.772, -11.581], [-1.643, 2.3, -11.379], [0.113, 0.426, -11.265], [-2.319, 8.521, -10.164], [1.943, 4.201, -10.152], [-6.587, 8.632, -10.13], [-6.571, 13.767, -10.039], [-10.805, 12.377, -10.028], [-2.224, 4.367, -9.834], [4.335, 4.403, -8.67], [-4.402, 13.2, -8.542], [-4.453, 8.69, -8.5], [-0.159, 8.669, -8.501], [-8.714, 13.164, -8.463], [-0.051, 4.368, -8.353], [-8.692, 10.959, -6.933], [-8.78, 15.379, -6.988], [-4.394, 6.51, -6.962], [-4.373, 10.951, -7.025], [0.009, 2.118, -6.965], [0.01, 6.562, -6.899], [-2.185, 10.925, -5.408], [-6.555, 10.925, -5.408], [2.185, 6.555, -5.408], [-2.185, 6.555, -5.408], [-6.555, 15.295, -5.408], [2.185, 2.185, -5.408], [-6.555, 8.74, -3.863], [-6.555, 13.11, -3.863], [-2.185, 4.37, -3.863], [-2.185, 8.74, -3.863], [-10.925, 13.11, -3.863], [2.185, 4.37, -3.863], [0.0, 8.74, -2.318], [-4.37, 8.74, -2.318], [-8.74, 17.48, -2.318], [0.0, 4.37, -2.318], [-4.37, 13.11, -2.318], [-8.74, 13.11, -2.318], [-4.37, 6.555, -0.772], [-4.37, 10.925, -0.772], [0.0, 2.185, -0.772], [0.0, 6.555, -0.772], [-8.74, 10.925, -0.772], [-8.74, 15.295, -0.772], [2.185, 6.555, 0.772], [-2.185, 6.555, 0.772], [-6.555, 15.295, 0.772], [2.185, 2.185, 0.772], [-2.185, 10.925, 0.772], [-6.555, 10.925, 0.772], [-2.185, 4.37, 2.318], [-2.185, 8.74, 2.318], [-10.925, 13.11, 2.318], [2.185, 4.37, 2.318], [-6.555, 8.74, 2.318], [-6.555, 13.11, 2.318], [-8.74, 17.48, 3.863], [0.0, 4.37, 3.863], [-4.37, 13.11, 3.863], [-8.74, 13.11, 3.863], [0.0, 8.74, 3.863], [-4.37, 8.74, 3.863], [0.0, 2.185, 5.408], [0.0, 6.555, 5.408], [-8.74, 10.925, 5.408], [-8.74, 15.295, 5.408], [-4.37, 6.555, 5.408], [-4.37, 10.925, 5.408], [-6.538, 15.328, 6.922], [2.189, 2.222, 6.951], [-2.202, 10.887, 6.937], [-6.553, 10.904, 6.984], [2.191, 6.537, 6.936], [-2.205, 6.573, 6.944], [-2.226, 4.365, 8.453], [-6.489, 13.165, 8.472], [-10.874, 13.136, 8.486], [-6.556, 8.65, 8.52], [2.231, 4.394, 8.54], [-2.323, 8.737, 8.541], [-0.082, 8.612, 9.925], [-0.039, 4.423, 9.977], [-8.668, 13.271, 9.988], [-13.016, 13.072, 10.069], [-8.712, 8.725, 10.075], [-4.471, 8.59, 10.198], [-8.09, 11.047, 11.36], [0.319, 2.241, 11.439], [-0.325, 6.547, 11.578], [-5.185, 10.861, 11.571], [-8.529, 15.332, 11.728], [-4.496, 6.262, 11.726], [-4.51, 13.141, 12.627], [2.381, 2.888, 13.002], [-4.474, 8.712, 12.985], [-1.842, 9.111, 13.282], [1.548, 7.008, 13.383], [-6.392, 14.887, 13.384], [-2.401, 6.488, 13.399], [3.65, 4.927, 13.466], [-6.739, 7.651, 13.324], [-0.294, 3.176, 13.863], [-8.317, 11.241, 13.902], [-5.919, 10.492, 14.728], [-8.715, 15.667, 14.928], [-0.754, 5.35, 15.052], [-6.167, 13.005, 14.985], [-3.366, 10.364, 14.963], [1.706, 5.162, 15.092], [-0.776, 7.796, 15.131], [-8.565, 13.18, 15.212], [-3.278, 7.965, 15.197], [1.849, 2.687, 15.285], [-4.976, 6.244, 15.193], [-7.691, 8.758, 15.366], [-2.461, 3.663, 15.553], [0.134, 0.948, 15.72], [-10.386, 11.419, 15.69], [-5.152, 8.73, 16.522], [-10.389, 13.99, 16.593], [-2.536, 6.158, 16.626], [-7.739, 11.27, 16.611], [0.039, 3.545, 16.699], [-12.137, 12.26, 17.047], [-1.669, 1.885, 17.085], [-4.253, 4.556, 17.044], [-6.798, 7.046, 16.951], [-9.423, 9.587, 16.958], [2.779, 3.607, 17.411], [0.206, 6.261, 17.39], [-2.423, 8.883, 17.37], [-4.983, 11.462, 17.237], [-7.684, 14.044, 17.369], [0.706, 1.486, 18.61], [-1.986, 4.117, 18.603], [-4.586, 6.72, 18.538], [-7.168, 9.276, 18.519], [-9.787, 11.976, 18.567], [-9.863, 14.509, 18.872], [0.593, 4.078, 18.924], [-2.021, 6.684, 18.892], [-4.654, 9.31, 18.805], [-7.187, 11.84, 18.824], [-8.242, 16.152, 19.3], [2.253, 5.687, 19.334], [-0.38, 8.312, 19.3], [-2.993, 10.91, 19.251], [-5.577, 13.503, 19.235], [-0.226, 0.561, 20.774], [-2.873, 3.212, 20.787], [-5.482, 5.821, 20.741], [-8.074, 8.418, 20.729], [-10.703, 11.026, 20.704], [-10.877, 13.488, 20.751], [-0.412, 3.028, 20.785], [-3.037, 5.668, 20.778], [-5.622, 8.265, 20.723], [-8.244, 10.86, 20.71], [2.4, 3.197, 20.769], [-0.232, 5.843, 20.77], [-2.842, 8.456, 20.75], [-5.444, 11.062, 20.751], [-8.061, 13.66, 20.694], [-8.22, 16.125, 22.202], [2.25, 5.678, 22.228], [-0.4, 8.313, 22.244], [-2.979, 10.909, 22.201], [-5.597, 13.529, 22.184], [-9.858, 14.512, 22.614], [0.599, 4.064, 22.644], [-2.012, 6.664, 22.693], [-4.613, 9.271, 22.646], [-7.24, 11.902, 22.588], [0.708, 1.439, 22.932], [-1.974, 4.13, 22.955], [-4.557, 6.741, 22.951], [-7.136, 9.35, 22.899], [-9.826, 11.935, 22.899], [2.822, 3.567, 24.127], [0.176, 6.22, 24.155], [-2.41, 8.906, 24.229], [-5.065, 11.45, 24.111], [-7.635, 14.133, 24.164], [-12.047, 12.216, 24.486], [-1.611, 1.768, 24.48], [-4.249, 4.442, 24.51], [-6.818, 7.08, 24.442], [-9.548, 9.79, 24.435]]}, "structure_relaxed_in_r2scan": {"lattice_angstrom": [[4.37, 4.37, 0.0], [-13.11, 13.11, 0.0], [-6.972, 2.877, 40.16]], "species": ["Pd", "Pd", "Pd", "Pd", "Pd", "Pd", "Pd", "Pd", "Pd", "Pd", "Si", "Si", "Si", "Si", "Pd", "Pd", "Pd", "Al", "Pd", "Pd", "Pd", "Pd", "Pd", "Al", "Al", "Al", "Al", "Sb", "Pd", "Al", "Pd", "Sb", "Sb", "Sb", "Sb", "Sb", "Sb", "Al", "Al", "Al", "Al", "Al", "Al", "Sb", "Sb", "Sb", "Sb", "Sb", "Sb", "Al", "Al", "Al", "Al", "Al", "Al", "Sb", "Sb", "Sb", "Sb", "Sb", "Sb", "Al", "Al", "Al", "Al", "Al", "Al", "Sb", "Sb", "Sb", "Sb", "Sb", "Sb", "Al", "Al", "Al", "Al", "Al", "Al", "Sb", "Sb", "Sb", "Sb", "Sb", "Sb", "Al", "Al", "Al", "Al", "Al", "Al", "Sb", "Sb", "Sb", "Sb", "Sb", "Sb", "Al", "Al", "Al", "Al", "Al", "Al", "Sb", "Sb", "Sb", "Sb", "Sb", "Sb", "Al", "Al", "Al", "Al", "Al", "Al", "Sb", "Sb", "Sb", "Sb", "Sb", "Sb", "Pd", "Pd", "Pd", "Al", "Al", "Al", "Pd", "Al", "Al", "Pd", "Pd", "Al", "Pd", "Si", "Pd", "Pd", "Pd", "Pd", "Si", "Si", "Si", "Pd", "Pd", "Pd", "Pd", "Pd", "Pd", "Pd", "Pd", "Pd", "Pd", "Si", "Si", "Si", "Si", "Si", "Pd", "Pd", "Pd", "Pd", "Pd", "Pd", "Pd", "Pd", "Pd", "Pd", "Si", "Si", "Si", "Si", "Si", "Pd", "Pd", "Pd", "Pd", "Pd", "Si", "Si", "Si", "Si", "Si", "Pd", "Pd", "Pd", "Pd", "Pd", "Pd", "Pd", "Pd", "Pd", "Pd", "Pd", "Pd", "Pd", "Pd", "Pd", "Si", "Si", "Si", "Si", "Si", "Pd", "Pd", "Pd", "Pd", "Pd", "Pd", "Pd", "Pd", "Pd", "Pd", "Si", "Si", "Si", "Si", "Si"], "cartesian_positions_angstrom": [[-0.883, 8.526, -15.354], [-6.076, 13.671, -15.327], [-3.374, 11.063, -15.273], [-8.669, 16.379, -15.197], [1.852, 5.87, -15.225], [-0.817, 5.979, -14.431], [-5.954, 11.055, -14.34], [-8.662, 13.747, -14.335], [1.905, 3.326, -14.248], [-3.434, 8.539, -14.035], [-4.306, 12.884, -13.894], [-1.62, 10.25, -13.839], [0.982, 7.589, -13.741], [3.654, 5.051, -13.694], [-3.503, 5.681, -13.734], [-8.694, 10.907, -13.695], [-0.94, 3.253, -13.626], [-6.856, 15.447, -13.679], [-11.338, 13.651, -13.559], [-6.227, 8.381, -13.522], [-6.53, 13.12, -12.495], [-0.995, 8.18, -12.478], [0.898, 5.335, -12.42], [-9.21, 12.794, -12.184], [1.015, 2.522, -12.105], [-4.317, 7.218, -11.997], [-1.611, 5.687, -12.041], [-5.19, 10.724, -11.81], [-2.269, 10.742, -11.56], [-1.694, 2.273, -11.406], [0.124, 0.342, -11.264], [-2.227, 8.513, -10.105], [1.973, 4.158, -10.173], [-6.571, 8.638, -10.197], [-6.589, 13.77, -9.992], [-10.797, 12.35, -9.987], [-2.185, 4.335, -9.816], [4.334, 4.412, -8.689], [-4.389, 13.166, -8.554], [-4.438, 8.692, -8.554], [-0.102, 8.707, -8.479], [-8.721, 13.166, -8.412], [-0.002, 4.394, -8.356], [-8.69, 10.938, -6.933], [-8.78, 15.397, -6.974], [-4.388, 6.543, -6.956], [-4.378, 10.933, -7.021], [0.012, 2.129, -6.969], [0.012, 6.58, -6.888], [-2.185, 10.925, -5.408], [-6.555, 10.925, -5.408], [2.185, 6.555, -5.408], [-2.185, 6.555, -5.408], [-6.555, 15.295, -5.408], [2.185, 2.185, -5.408], [-6.555, 8.74, -3.863], [-6.555, 13.11, -3.863], [-2.185, 4.37, -3.863], [-2.185, 8.74, -3.863], [-10.925, 13.11, -3.863], [2.185, 4.37, -3.863], [0.0, 8.74, -2.318], [-4.37, 8.74, -2.318], [-8.74, 17.48, -2.318], [0.0, 4.37, -2.318], [-4.37, 13.11, -2.318], [-8.74, 13.11, -2.318], [-4.37, 6.555, -0.772], [-4.37, 10.925, -0.772], [0.0, 2.185, -0.772], [0.0, 6.555, -0.772], [-8.74, 10.925, -0.772], [-8.74, 15.295, -0.772], [2.185, 6.555, 0.772], [-2.185, 6.555, 0.772], [-6.555, 15.295, 0.772], [2.185, 2.185, 0.772], [-2.185, 10.925, 0.772], [-6.555, 10.925, 0.772], [-2.185, 4.37, 2.318], [-2.185, 8.74, 2.318], [-10.925, 13.11, 2.318], [2.185, 4.37, 2.318], [-6.555, 8.74, 2.318], [-6.555, 13.11, 2.318], [-8.74, 17.48, 3.863], [0.0, 4.37, 3.863], [-4.37, 13.11, 3.863], [-8.74, 13.11, 3.863], [0.0, 8.74, 3.863], [-4.37, 8.74, 3.863], [0.0, 2.185, 5.408], [0.0, 6.555, 5.408], [-8.74, 10.925, 5.408], [-8.74, 15.295, 5.408], [-4.37, 6.555, 5.408], [-4.37, 10.925, 5.408], [-6.534, 15.321, 6.933], [2.187, 2.212, 6.963], [-2.199, 10.877, 6.938], [-6.557, 10.889, 7.0], [2.194, 6.533, 6.942], [-2.203, 6.552, 6.951], [-2.233, 4.352, 8.461], [-6.504, 13.152, 8.478], [-10.887, 13.124, 8.492], [-6.572, 8.628, 8.521], [2.227, 4.388, 8.533], [-2.313, 8.722, 8.516], [-0.092, 8.605, 9.943], [-0.042, 4.442, 9.975], [-8.688, 13.249, 10.013], [-13.033, 13.076, 10.089], [-8.731, 8.699, 10.099], [-4.453, 8.576, 10.175], [-8.076, 10.99, 11.316], [0.275, 2.261, 11.425], [-0.341, 6.545, 11.596], [-5.215, 10.788, 11.567], [-8.511, 15.329, 11.732], [-4.507, 6.286, 11.696], [-4.538, 13.079, 12.659], [2.382, 2.874, 12.98], [-4.502, 8.683, 13.115], [-1.833, 9.171, 13.317], [1.56, 7.039, 13.37], [-6.381, 14.887, 13.401], [-2.412, 6.46, 13.39], [3.581, 4.935, 13.478], [-6.754, 7.722, 13.396], [-0.295, 3.154, 13.84], [-8.326, 11.273, 13.868], [-5.94, 10.511, 14.781], [-8.74, 15.648, 14.924], [-0.766, 5.322, 15.043], [-6.195, 13.01, 14.989], [-3.385, 10.406, 14.974], [1.66, 5.176, 15.078], [-0.757, 7.789, 15.093], [-8.599, 13.178, 15.231], [-3.255, 7.972, 15.2], [1.823, 2.692, 15.267], [-4.973, 6.258, 15.232], [-7.728, 8.795, 15.425], [-2.454, 3.631, 15.577], [0.108, 0.954, 15.71], [-10.397, 11.412, 15.703], [-5.145, 8.73, 16.516], [-10.414, 14.002, 16.577], [-2.519, 6.162, 16.606], [-7.768, 11.295, 16.622], [0.04, 3.536, 16.706], [-12.147, 12.279, 17.035], [-1.673, 1.861, 17.084], [-4.246, 4.542, 17.031], [-6.803, 7.069, 16.967], [-9.458, 9.585, 16.98], [2.781, 3.607, 17.372], [0.208, 6.266, 17.376], [-2.413, 8.898, 17.332], [-4.989, 11.455, 17.232], [-7.694, 14.056, 17.364], [0.72, 1.52, 18.632], [-1.98, 4.132, 18.593], [-4.577, 6.72, 18.538], [-7.137, 9.307, 18.524], [-9.775, 12.005, 18.571], [-9.862, 14.534, 18.848], [0.624, 4.072, 18.919], [-1.997, 6.683, 18.878], [-4.64, 9.312, 18.8], [-7.181, 11.853, 18.836], [-8.24, 16.173, 19.28], [2.267, 5.691, 19.321], [-0.384, 8.33, 19.283], [-2.99, 10.917, 19.247], [-5.57, 13.511, 19.238], [-0.212, 0.57, 20.773], [-2.872, 3.223, 20.775], [-5.479, 5.83, 20.744], [-8.068, 8.426, 20.732], [-10.704, 11.048, 20.694], [-10.874, 13.503, 20.737], [-0.42, 3.038, 20.769], [-3.028, 5.667, 20.764], [-5.628, 8.275, 20.717], [-8.248, 10.86, 20.708], [2.406, 3.224, 20.788], [-0.223, 5.86, 20.737], [-2.844, 8.466, 20.733], [-5.44, 11.079, 20.763], [-8.049, 13.672, 20.661], [-8.215, 16.129, 22.201], [2.253, 5.695, 22.216], [-0.395, 8.318, 22.232], [-2.977, 10.925, 22.204], [-5.594, 13.544, 22.185], [-9.85, 14.513, 22.611], [0.618, 4.061, 22.626], [-2.016, 6.679, 22.692], [-4.604, 9.284, 22.648], [-7.237, 11.919, 22.58], [0.733, 1.465, 22.903], [-1.946, 4.156, 22.93], [-4.533, 6.768, 22.911], [-7.11, 9.384, 22.89], [-9.81, 11.96, 22.865], [2.807, 3.558, 24.114], [0.15, 6.2, 24.128], [-2.415, 8.888, 24.224], [-5.087, 11.438, 24.114], [-7.655, 14.113, 24.168], [-12.045, 12.203, 24.472], [-1.631, 1.748, 24.458], [-4.264, 4.442, 24.495], [-6.84, 7.06, 24.456], [-9.574, 9.756, 24.437]]}}], "notes_on_the_results": {"notes": ["in all of its cells the two crystals have mixed, so the interface isn't abrupt: the barrier there is that of the mixed layer found, and not of the contact's own crystal and face, and the interface energy includes the heat of that reaction, as far as this thin cell and short search let it go", "the search could add or remove atoms at the chemical potentials given, as if from a reservoir, and the interface energy includes what that gained; had the two crystals been their only source, with pure elements left over, the same cells would give 1.06 J/m², or less if those elements reacted in turn"]}, "run_times": ["structure search with the learned potential PET-MAD, 5 runs (126 to 218 atoms): 511 to 1,158 s each on 16 vCPUs (AMD EPYC, Intel Xeon).", "r²SCAN relaxation in our DFT code, 2 runs (217 to 218 atoms): 188 to 278 s each on 60 vCPUs (Intel Xeon).", "r²SCAN single point in our DFT code (218 atoms): 734 s on 60 vCPUs (Intel Xeon).", "r²SCAN relaxation in our DFT code (179 atoms): 695 s on 16 vCPUs (AMD EPYC).", "r²SCAN single point in our DFT code, 2 runs (179 to 217 atoms): 287 to 295 s each on 60 vCPUs (Intel Xeon)."]}